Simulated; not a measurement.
{"formula": "TlFeS2", "space_group": "C2/m", "property": "effective masses", "method": {"name": "r²SCAN without spin–orbit coupling or phonons, as the bare bands' conductivity masses, averaged over each edge's carriers at 300 K", "program": "The DFT code and BoltzTraP2 26.3.1", "known_error": "We have no test on magnets or on bands as narrow as its electrons', whose masses depend strongly on the functional, and whose real carriers often hop as small polarons."}, "notes": ["A carrier's mass is the harmonic mean over directions.", "The distance to the next band is the least at one k-point, among the states within 0.1 eV of the edge.", "Spin–orbit coupling on its heavy atoms can change the masses markedly.", "The moments are held in their order, which a real crystal may have lost at 300 K. Another order, even of nearly the same energy, can halve or double a heavy mass.", "The remaining notes are on the crystal's structure and ground state.", "r²SCAN can choose the wrong magnetic order, or give one to a crystal that really has none."], "caution": "Some of these results are doubtful; see the notes after them.", "values": {"electron_mass_mₑ": 3.6, "electron_masses_by_direction_mₑ": {"normal to the bc plane": 3.1, "along b": 3.4, "along c": 4.4}, "electron_density_of_states_mass_mₑ": 4.2, "effective_density_of_conduction_states_at_300_K_per_cm3": 2.2e+20, "distance_to_the_next_conduction_band_of_its_spin_eV": 0.0, "hole_mass_mₑ": 1.9, "hole_masses_by_direction_mₑ": {"along b": 1.2, "along a": 1.6, "normal to the ab plane": 8.0}, "hole_density_of_states_mass_mₑ": 3.4, "effective_density_of_valence_states_at_300_K_per_cm3": 1.6e+20, "distance_to_the_next_valence_band_of_its_spin_eV": 0.06}, "structure": {"cell": {"a": 11.929, "b": 5.364, "c": 6.953, "beta": 118.03}, "sites": [["Tl", "4i", 0.1777, 0, 0.6458], ["Fe", "4g", 0, 0.2498, 0], ["S", "4i", 0.166, 0, 0.0832], ["S", "4i", 0.4619, 0, 0.7215]], "relaxed_in": "r²SCAN", "starting_structure": "a measured one from the Crystallography Open Database"}, "ground_state": {"method": "r²SCAN", "program": "dft", "energy_above_hull_meV_per_atom": 0, "magnetic_order": "antiferromagnetic"}, "notes_on_the_results": {"notes": ["The gap of these bands, 1.22 eV, is well under HSE06's, 2.30, but HSE06 can overstate the gaps of such compounds, so either may be the nearer.", "The magnetic cell is twice as large as the crystal's primitive cell. That folds the bands, so the next band can be the same one, brought from another wavevector.", "The remaining notes are on the crystal's structure and ground state.", "Without a U, the gap in r²SCAN of a compound with moments on an open d shell can be several times too narrow."]}, "run_times": {"this_property": ["r²SCAN single point with band energies, 7 runs (16 atoms, 98 k-points, spin-polarised): from 12 s (bands at 1 k-point) to 52 s (bands at 320 k-points) on 16 vCPUs (AMD EPYC), summing to 4.0 min.", "BoltzTraP2, band interpolation and Boltzmann transport (16 atoms, 24 bands, 590 irreducible k-points): 28 s on 4 vCPUs (AMD EPYC).", "Together these used 65 vCPU-minutes."]}}